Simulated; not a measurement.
{"formula": "MgP2", "space_group": "P4_32_12", "property": "surface energy and band edges", "of": {"face": "(0 0 1)", "termination": "Mg, with P at 0.26 Å beneath it as cut"}, "method": {"name": "r²SCAN on a slab, with HSE06 for the band edges that are marked so", "program": "dft", "known_error": "In our tests on ten faces, ionisation energies were on average 0.4 eV off in HSE06 and 0.8 in r²SCAN, and up to 1.1 and 1.7 too low (MgO), and seven faces' affinities 0.3 and 0.4 eV off on average, and up to 0.9 and 1.2; the surface energy is untested."}, "notes": ["The cut breaks 7.1 Mg–P (2.55 Å) bonds per nm², for the two new faces together.", "The slab is bare and stoichiometric. A learned potential (PET-OMat) chose its cut and starting positions, from which r²SCAN relaxed it, with its middle held. A reconstruction may have been missed.", "The remaining notes are on the crystal's structure and ground state.", "The gap in r²SCAN is typically 20 to 30% too narrow, by our tests."], "values": {"surface_energy_J_per_m2": 0.55, "ionisation_energy_eV": 4.77, "electron_affinity_eV": 3.11, "ionisation_energy_hse06_eV": 5.05, "electron_affinity_hse06_eV": 2.9, "gap_at_face_eV": 1.66, "tensile_surface_stress_averaged_over_directions_N_per_m": 0.2, "outer_atoms_move_out_from_slab_middle_A": {"Mg": -0.46}}, "structure": {"cell": {"a": 5.31, "c": 19.639}, "sites": [["Mg", "8b", 0.1256, 0.3535, 0.1991], ["P", "8b", 0.0191, 0.0225, 0.6272], ["P", "8b", 0.196, 0.7199, 0.436]], "relaxed_in": "r²SCAN", "starting_structure": "a guess, made by putting other elements into another crystal's structure, and relaxing or resizing it with learned potentials", "slab": {"atoms": 48, "thickness_A": 39.3, "surface_cell": {"a": 5.31, "b": 5.31, "gamma": 90.0}}}, "ground_state": {"method": "r²SCAN", "program": "dft", "energy_above_hull_meV_per_atom": 60, "magnetic_order": "none"}, "run_times": {"this_property": ["The learned potential PET-OMat, first guess at the structure, which DFT may not use (24 atoms): 13 s on 4 vCPUs (AMD EPYC).", "The learned potential PET-OMat, screening and relaxations of candidate slabs, 4 runs: from 2.1 min (at most 128 atoms, 1 face) to 11 min (at most 128 atoms, 13 faces) on 16 vCPUs (AMD EPYC), summing to 20 min.", "r²SCAN relaxation in a fixed cell, 13 runs (cell with vacuum): from 13 s (24 atoms, 16 k-points, 5 steps) to 2.2 min (72 atoms, 10 k-points, 13 steps) on 16 vCPUs (AMD EPYC), summing to 13 min.", "r²SCAN single point, 5 runs (24 atoms): from 20 s (9 k-points, cell with vacuum) to 49 s (84 k-points) on 4 vCPUs (AMD EPYC), summing to 2.6 min.", "r²SCAN single point, 15 runs: from 15 s (48 atoms, 8 k-points, cell with vacuum) to 2.0 min (72 atoms, 33 k-points, cell with vacuum) on 16 vCPUs (AMD EPYC), summing to 13 min.", "r²SCAN single point with band energies, 3 runs (cell with vacuum): from 59 s (48 atoms, 16 k-points, bands at 24 k-points) to 3.0 min (72 atoms, 33 k-points, bands at 13 k-points) on 16 vCPUs (AMD EPYC), summing to 6.1 min.", "r²SCAN single point with band energies, 2 runs (24 atoms, bands at 1 k-point): 13 s (16 k-points) and 15 s (18 k-points) on 4 vCPUs (AMD EPYC).", "HSE06 single point with band energies (24 atoms, 18 k-points, bands at 3 k-points): 46 s on 16 vCPUs (AMD EPYC).", "HSE06 single point, 5 runs (cell with vacuum): from 28 s (24 atoms, 9 k-points) to 5.5 min (48 atoms, 8 k-points) on 16 vCPUs (AMD EPYC), summing to 15 min.", "Together these used 18 vCPU-hours.", "These runs were for 5 cuts of its faces together."]}}